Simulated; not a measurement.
{"series": "Core levels of the products of the adsorption of TiI4 on bare oxides", "what_changes": "the oxide", "about": "These values are gathered from the members' own records, and the series may have further members that aren't given here. A pair of members is compared in the methods that have both. The methods disagree on it if two put it in opposite orders, each by more than any stated margin, and it's otherwise too close to tell if one is within that margin. Signs are counted likewise. A percentage is null where the mean size is within the margin. Agreement between methods doesn't show that they're right.", "quantities": [{"quantity": "I 3d5/2 binding energy from the clean face's vacuum level, in eV", "methods_and_checks": ["Plane-wave PAW DFT in VASP 6.6.1, as the difference of total energies with and without a core hole, corrected on a surface for the hole's periodic images. Each functional takes the same structure, which r²SCAN+rVV10 in our DFT code relaxed, mostly from a learned potential's proposal. Each element's binding energies are tied to one measured line, so the functionals' agreement on their size shows little, and it's their changes between members that test them. The runs have a frozen core, and on our test molecules r²SCAN's 2p shifts of Al, Si, P and S were on average 6 to 7% larger than all-electron PySCF's, by up to 0.6 eV, and some metals' were off by as large a share or more. A small shift whose initial- and final-state parts nearly cancel can be off by a larger one. A member with unlike atoms of an element gives the sort that its note names. Unless the quantity names an element, that atom can be of another element from one member to the next, as the one that binds comes first. Outside metals each face has its own zero, its vacuum level, so a change of binding energy between faces includes that of their potentials, and spectra wouldn't show it as it stands. Members can differ in their site and coverage, and their own records have the known errors."], "members": [{"member": "bare α-Al₂O₃(0001)", "note": "Its energy was slow to settle, probably as electrons drifted into a level that the hole pulls down, so every functional's value may include some or all of that transfer.", "HSE06": 625.43}, {"member": "bare monoclinic ZrO₂(-111)", "note": "3d5/2 of I, bonded to 2 Zr of the surface; its sort is unchecked against measurements", "r²SCAN": 623.87, "HSE06": 623.92, "PBEsol": 623.98}, {"member": "bare monoclinic HfO₂(-111)", "note": "3d5/2 of I, bonded to 2 Hf of the surface; its sort is unchecked against measurements", "r²SCAN": 624.04, "HSE06": 624.07, "PBEsol": 624.13}]}, {"quantity": "shift from free TiI4's I bonded to Ti, in eV", "methods_and_checks": ["Plane-wave PAW DFT in VASP 6.6.1, as the difference of total energies with and without a core hole, corrected on a surface for the hole's periodic images. Each functional takes the same structure, which r²SCAN+rVV10 in our DFT code relaxed, mostly from a learned potential's proposal. Each element's binding energies are tied to one measured line, so the functionals' agreement on their size shows little, and it's their changes between members that test them. The runs have a frozen core, and on our test molecules r²SCAN's 2p shifts of Al, Si, P and S were on average 6 to 7% larger than all-electron PySCF's, by up to 0.6 eV, and some metals' were off by as large a share or more. A small shift whose initial- and final-state parts nearly cancel can be off by a larger one. A member with unlike atoms of an element gives the sort that its note names. Unless the quantity names an element, that atom can be of another element from one member to the next, as the one that binds comes first. Outside metals each face has its own zero, its vacuum level, so a change of binding energy between faces includes that of their potentials, and spectra wouldn't show it as it stands. Members can differ in their site and coverage, and their own records have the known errors."], "members": [{"member": "bare α-Al₂O₃(0001)", "note": "Its energy was slow to settle, probably as electrons drifted into a level that the hole pulls down, so every functional's value may include some or all of that transfer.", "HSE06": -0.77}, {"member": "bare monoclinic ZrO₂(-111)", "note": "", "r²SCAN": -2.28, "HSE06": -2.28, "PBEsol": -2.2}, {"member": "bare monoclinic HfO₂(-111)", "note": "", "r²SCAN": -2.11, "HSE06": -2.13, "PBEsol": -2.04}]}, {"quantity": "shift from the substrate's own line, of a surface atom that the species has changed, in eV", "methods_and_checks": ["Plane-wave PAW DFT in VASP 6.6.1, as the difference of total energies with and without a core hole, corrected on a surface for the hole's periodic images. Each functional takes the same structure, which r²SCAN+rVV10 in our DFT code relaxed, mostly from a learned potential's proposal. Each element's binding energies are tied to one measured line, so the functionals' agreement on their size shows little, and it's their changes between members that test them. The runs have a frozen core, and on our test molecules r²SCAN's 2p shifts of Al, Si, P and S were on average 6 to 7% larger than all-electron PySCF's, by up to 0.6 eV, and some metals' were off by as large a share or more. A small shift whose initial- and final-state parts nearly cancel can be off by a larger one. A member with unlike atoms of an element gives the sort that its note names. Unless the quantity names an element, that atom can be of another element from one member to the next, as the one that binds comes first. Outside metals each face has its own zero, its vacuum level, so a change of binding energy between faces includes that of their potentials, and spectra wouldn't show it as it stands. Members can differ in their site and coverage, and their own records have the known errors."], "members": [{"member": "bare α-Al₂O₃(0001)", "note": "1s of surface O bonded to 3 Al, and to Ti of the species; its own record has a doubt; its sort is unchecked against measurements. Its energy was slow to settle, probably as electrons drifted into a level that the hole pulls down, so every functional's value may include some or all of that transfer.", "r²SCAN": 1.26, "HSE06": 1.42, "PBEsol": 1.19}, {"member": "bare monoclinic ZrO₂(-111)", "note": "3d5/2 of surface Zr bonded to 6 O, and to I of the species; its sort is unchecked against measurements", "r²SCAN": 0.04, "HSE06": 0.06, "PBEsol": 0.02}, {"member": "bare monoclinic HfO₂(-111)", "note": "4f7/2 of surface Hf bonded to 6 O, and to I of the species; its sort is unchecked against measurements", "r²SCAN": 0.15, "HSE06": 0.18, "PBEsol": 0.13}], "agreement": {"margin": 0.1, "all methods": {"on_each_member's_sign": {"agree": 2, "disagree": 0, "too_close_to_tell": 1}, "on_each_pair's_order": {"agree": 3, "disagree": 0}}, "HSE06 against r²SCAN": {"on_each_member's_sign": {"agree": 2, "disagree": 0, "too_close_to_tell": 1}, "on_each_pair's_order": {"agree": 3, "disagree": 0}, "mean_difference": 0.07, "mean_absolute_difference_as_percent_of_the_mean_size": 14.5, "mean_absolute_difference_in_changes_between_members_as_percent_of_their_mean_size": 11.5}, "PBEsol against r²SCAN": {"on_each_member's_sign": {"agree": 2, "disagree": 0, "too_close_to_tell": 1}, "on_each_pair's_order": {"agree": 3, "disagree": 0}, "mean_difference": -0.0367, "mean_absolute_difference_as_percent_of_the_mean_size": 7.6, "mean_absolute_difference_in_changes_between_members_as_percent_of_their_mean_size": 4.1}}}, {"quantity": "Ti 2p3/2 binding energy from the clean face's vacuum level, in eV", "methods_and_checks": ["Plane-wave PAW DFT in VASP 6.6.1, as the difference of total energies with and without a core hole, corrected on a surface for the hole's periodic images. Each functional takes the same structure, which r²SCAN+rVV10 in our DFT code relaxed, mostly from a learned potential's proposal. Each element's binding energies are tied to one measured line, so the functionals' agreement on their size shows little, and it's their changes between members that test them. The runs have a frozen core, and on our test molecules r²SCAN's 2p shifts of Al, Si, P and S were on average 6 to 7% larger than all-electron PySCF's, by up to 0.6 eV, and some metals' were off by as large a share or more. A small shift whose initial- and final-state parts nearly cancel can be off by a larger one. A member with unlike atoms of an element gives the sort that its note names. Unless the quantity names an element, that atom can be of another element from one member to the next, as the one that binds comes first. Outside metals each face has its own zero, its vacuum level, so a change of binding energy between faces includes that of their potentials, and spectra wouldn't show it as it stands. Members can differ in their site and coverage, and their own records have the known errors."], "members": [{"member": "bare monoclinic ZrO₂(-111)", "note": "Its energy was slow to settle, probably as electrons drifted into a level that the hole pulls down, so every functional's value may include some or all of that transfer.", "HSE06": 462.21, "PBEsol": 461.78}, {"member": "bare monoclinic HfO₂(-111)", "note": "Its energy was slow to settle, probably as electrons drifted into a level that the hole pulls down, so every functional's value may include some or all of that transfer.", "HSE06": 462.41, "PBEsol": 461.96}]}, {"quantity": "shift from free TiI4's Ti bonded to 4 I, in eV", "methods_and_checks": ["Plane-wave PAW DFT in VASP 6.6.1, as the difference of total energies with and without a core hole, corrected on a surface for the hole's periodic images. Each functional takes the same structure, which r²SCAN+rVV10 in our DFT code relaxed, mostly from a learned potential's proposal. Each element's binding energies are tied to one measured line, so the functionals' agreement on their size shows little, and it's their changes between members that test them. The runs have a frozen core, and on our test molecules r²SCAN's 2p shifts of Al, Si, P and S were on average 6 to 7% larger than all-electron PySCF's, by up to 0.6 eV, and some metals' were off by as large a share or more. A small shift whose initial- and final-state parts nearly cancel can be off by a larger one. A member with unlike atoms of an element gives the sort that its note names. Unless the quantity names an element, that atom can be of another element from one member to the next, as the one that binds comes first. Outside metals each face has its own zero, its vacuum level, so a change of binding energy between faces includes that of their potentials, and spectra wouldn't show it as it stands. Members can differ in their site and coverage, and their own records have the known errors."], "members": [{"member": "bare monoclinic ZrO₂(-111)", "note": "Its energy was slow to settle, probably as electrons drifted into a level that the hole pulls down, so every functional's value may include some or all of that transfer.", "HSE06": -0.87}, {"member": "bare monoclinic HfO₂(-111)", "note": "Its energy was slow to settle, probably as electrons drifted into a level that the hole pulls down, so every functional's value may include some or all of that transfer.", "HSE06": -0.67, "PBEsol": -0.86}]}]}